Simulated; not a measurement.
{"material": "amorphous Zr₀.₉Si₀.₁O₁.₇₁N₀.₁₉ on monolayer WS₂", "family": "amorphous insulators on monolayer channels", "design": {"channel": "WS2", "host": "Zr", "guest": "Si", "share": 0.1, "nitrogen": 0.1}, "what": "one periodic stack of amorphous Zr₀.₉Si₀.₁O₁.₇₁N₀.₁₉ and monolayer WS₂, with two interfaces", "formula": "W12Zr35H8N8O70S24Si4", "method": "A stack is periodic, with one perfect trigonal prismatic sheet of 12 formula units between the two faces of a film of the insulator. The film was melted and quenched alone by the learned potential PET-MAD, with every mass set to 25 u, and four hydrogens on each face, which extra anions balance (two H₂O in an oxide). Restraints kept it within 21 Å, the anions apart, and each hydrogen on an anion near its face. That potential, with D3's dispersion, laid the sheet on the film and set the stack's height. Then r²SCAN+rVV10 relaxed its atoms for up to about eight steps at Γ, and r²SCAN at one other k-point lined up the sheet and the film's middle by the potentials at their atoms. The insulator's edges are medians over 6 cells of the glass alone, which PET-MAD quenched and r²SCAN relaxed. They are from PBE0 with 1/ε∞ of exact exchange, in one snapshot of PET-MAD's zero-point and 300 K vibrations. The sheet is cut from the 2H crystal, as r²SCAN+rVV10 relaxes that. Its edges are the free sheet's in HSE06, each moved as spin–orbit coupling moves r²SCAN's. The code is our DFT code, but for the crystal, the spin–orbit shifts and the glass's ε∞, which are VASP's.", "check_against_measurements": {"summary": "This method failed its check, against 20 barriers for holes by photoemission on MoS₂ and WS₂ of one or more layers. A change of insulator was 1.31 eV off (root mean square), where 0.5 was allowed and predicting no change gives 1.28. The values were 1.0 eV off, and the worst, one each of TiO₂ and ZnO, 2.5 eV. Three changes of channel on silica were 0.95 eV off, against 0.57. Six conduction edges by internal photoemission were from 0.4 eV too low to 1.4 eV too high. These figures are from before hydrogen was tethered to the anions in the melt. The channel's gap, which the barrier for electrons subtracts, is unchecked, as are the density, the permittivity and the bonds.", "properties": {}}, "caveats": ["The barriers rest on the dipoles of the film's faces, which the potential and the assumed amount of hydrogen set, and the standard errors leave that out. The potential feels no long-range field, and nothing keeps a film unpolarised. So a stack's barriers are for the film's middle, between faces whose own can differ by 2 eV. An insulator that is grown on a sheet may meet it quite differently, and its screening of the sheet's gap isn't included.", "A stack has a gap if r²SCAN gives it over 0.3 eV at its one k-point. The others are averaged in, and the mean is unsound if they are the majority.", "By our own rule, a cell is partly crystallised if its cations' strongest Bragg peak is over half a perfect crystal's. Glassy ones have 0.15 to 0.4 of it, and some lie between.", "The hybrid's gaps of these glasses can miss those of real films by about 2 eV either way. Silica's is 9.9 eV against a measured 8.9 (Afanas'ev and Stesmans, 2000).", "The quick quench leaves defects in some films, such as molecules of water, or silicon with under four anions."], "against_photoemission": "This very pair wasn't compared. In the check's ZrO₂ on monolayer WS₂, the barrier for holes is 0.57 eV below one group's measured value. Nitrogen moves the valence edge, and this design may miss by another amount.", "this_stack": {"electron_barrier_ev": 1.333, "hole_barrier_ev": 1.72, "r2scan_gap_at_one_k_point_ev": 2.483}, "mean_of_all_stacks": {"electron_barrier_ev": 1.427, "hole_barrier_ev": 1.63, "percent_with_a_gap": 100.0}, "partly_crystallised": false, "strongest_bragg_peak_of_the_cations": 0.267, "closest_pair_across_without_hydrogen": {"atoms": "S–O", "angstrom": 3.02}, "hydrogens_on_no_anion": 0, "oxygens_with_two_or_more_hydrogens": 0, "silicons_with_under_four_anions": 0, "quench_ps": 14.1, "structure_from_learned_potential": {"lattice_angstrom": [[10.97, 0.0, 0.0], [-5.485, 9.5, 0.0], [0.0, 0.0, 24.039]], "sites_fractional": [["W", 0.1761, 0.6674, 0.0634], ["S", 0.8422, 0.3344, 0.9981], ["S", 0.8429, 0.3348, 0.1277], ["W", 0.3429, 0.001, 0.0636], ["S", 0.0098, 0.6679, 0.9986], ["S", 0.0094, 0.6677, 0.1281], ["W", 0.176, 0.1671, 0.0635], ["S", 0.8428, 0.8336, 0.9984], ["S", 0.8428, 0.8345, 0.1287], ["W", 0.3426, 0.5005, 0.0633], ["S", 0.0095, 0.1668, 0.9981], ["S", 0.0091, 0.1668, 0.1272], ["W", 0.5092, 0.8341, 0.0636], ["S", 0.1763, 0.501, 0.9982], ["S", 0.1753, 0.4997, 0.1277], ["W", 0.5095, 0.3341, 0.0637], ["S", 0.1766, 0.0018, 0.9994], ["S", 0.176, 0.0003, 0.1286], ["W", 0.6759, 0.6675, 0.0637], ["S", 0.3425, 0.3338, 0.9985], ["S", 0.3415, 0.3335, 0.1281], ["W", 0.8417, 0.9999, 0.0631], ["S", 0.5092, 0.6676, 0.9986], ["S", 0.5086, 0.6672, 0.1285], ["W", 0.6758, 0.1671, 0.0633], ["S", 0.3424, 0.8343, 0.9985], ["S", 0.3424, 0.8344, 0.1281], ["W", 0.8424, 0.5011, 0.0633], ["S", 0.509, 0.1674, 0.9986], ["S", 0.5095, 0.1673, 0.1286], ["W", 0.009, 0.8343, 0.0636], ["S", 0.6759, 0.5009, 0.9986], ["S", 0.6763, 0.5012, 0.1287], ["W", 0.009, 0.3337, 0.0626], ["S", 0.675, 0.0001, 0.9983], ["S", 0.6759, 0.001, 0.1285], ["N", 0.4431, 0.583, 0.3786], ["Si", 0.1943, 0.6714, 0.7863], ["O", 0.2141, 0.821, 0.2685], ["N", 0.0694, 0.2579, 0.7496], ["Zr", 0.6629, 0.0848, 0.5033], ["O", 0.1134, 0.8803, 0.888], ["O", 0.3803, 0.9922, 0.7252], ["O", 0.5871, 0.619, 0.6915], ["O", 0.184, 0.8803, 0.3704], ["Zr", 0.339, 0.9926, 0.5546], ["O", 0.7561, 0.849, 0.3685], ["N", 0.0709, 0.5349, 0.5485], ["Zr", 0.711, 0.2439, 0.6536], ["O", 0.9483, 0.9304, 0.4625], ["O", 0.9198, 0.2407, 0.6579], ["Zr", 0.5712, 0.3593, 0.5554], ["O", 0.3937, 0.3118, 0.6079], ["O", 0.6154, 0.3297, 0.4054], ["Si", 0.1793, 0.1931, 0.7489], ["O", 0.764, 0.401, 0.5909], ["N", 0.3739, 0.4206, 0.2613], ["O", 0.5184, 0.8794, 0.4967], ["O", 0.9223, 0.7164, 0.6778], ["O", 0.9318, 0.684, 0.4548], ["Zr", 0.8816, 0.087, 0.5976], ["O", 0.6985, 0.0284, 0.4197], ["Zr", 0.9241, 0.6, 0.7397], ["O", 0.2419, 0.4731, 0.4895], ["Zr", 0.9958, 0.3838, 0.3032], ["O", 0.3631, 0.8313, 0.5869], ["O", 0.1627, 0.092, 0.8014], ["O", 0.7474, 0.532, 0.7778], ["O", 0.8763, 0.9754, 0.6689], ["O", 0.8698, 0.1207, 0.5122], ["O", 0.197, 0.5952, 0.3274], ["O", 0.2194, 0.8221, 0.5019], ["O", 0.7034, 0.1036, 0.5891], ["O", 0.3506, 0.2963, 0.7371], ["O", 0.8374, 0.3973, 0.3451], ["O", 0.233, 0.4379, 0.6499], ["O", 0.7053, 0.5019, 0.4879], ["Zr", 0.8339, 0.4836, 0.4229], ["O", 0.6417, 0.683, 0.2828], ["Zr", 0.42, 0.1798, 0.4418], ["O", 0.0602, 0.2329, 0.439], ["O", 0.6429, 0.5799, 0.5772], ["Zr", 0.9604, 0.5782, 0.6039], ["O", 0.7606, 0.8949, 0.771], ["Zr", 0.2259, 0.9587, 0.8218], ["O", 0.3151, 0.0956, 0.3039], ["O", 0.1244, 0.6396, 0.6617], ["Zr", 0.3941, 0.9588, 0.325], ["O", 0.3627, 0.3025, 0.39], ["N", 0.2362, 0.9583, 0.6302], ["O", 0.469, 0.0474, 0.4003], ["O", 0.6228, 0.6928, 0.4645], ["Zr", 0.5202, 0.7389, 0.7512], ["Zr", 0.3719, 0.1525, 0.6757], ["O", 0.8014, 0.2987, 0.4656], ["O", 0.8865, 0.439, 0.6872], ["O", 0.0679, 0.0523, 0.354], ["Si", 0.1932, 0.6613, 0.2651], ["O", 0.724, 0.5898, 0.3736], ["O", 0.3343, 0.6775, 0.2364], ["Zr", 0.4483, 0.6451, 0.296], ["Zr", 0.5428, 0.8033, 0.4192], ["O", 0.3267, 0.7036, 0.4347], ["Zr", 0.7896, 0.714, 0.5155], ["O", 0.2603, 0.7428, 0.8475], ["Zr", 0.2533, 0.2424, 0.319], ["O", 0.961, 0.2561, 0.2392], ["Zr", 0.9024, 0.0557, 0.3914], ["O", 0.7815, 0.1756, 0.8015], ["O", 0.1526, 0.0873, 0.6949], ["O", 0.8657, 0.1783, 0.3422], ["O", 0.5794, 0.1112, 0.2998], ["O", 0.4279, 0.0861, 0.8351], ["O", 0.0425, 0.5401, 0.2438], ["O", 0.9518, 0.745, 0.5707], ["O", 0.0479, 0.5201, 0.7801], ["O", 0.149, 0.348, 0.3371], ["Si", 0.7565, 0.7216, 0.3321], ["O", 0.0264, 0.0211, 0.5761], ["Zr", 0.2892, 0.6831, 0.5197], ["O", 0.9083, 0.7753, 0.3038], ["Zr", 0.5921, 0.7177, 0.616], ["Zr", 0.004, 0.3592, 0.4974], ["Zr", 0.5436, 0.4957, 0.4244], ["O", 0.037, 0.4853, 0.4263], ["N", 0.5216, 0.1636, 0.5115], ["Zr", 0.687, 0.1885, 0.367], ["N", 0.3035, 0.6652, 0.7401], ["Zr", 0.8622, 0.0952, 0.732], ["O", 0.511, 0.165, 0.6165], ["Zr", 0.5568, 0.4702, 0.7463], ["Zr", 0.2286, 0.4997, 0.4033], ["O", 0.7482, 0.856, 0.5693], ["Zr", 0.32, 0.8137, 0.6701], ["Zr", 0.0289, 0.9088, 0.6414], ["O", 0.4137, 0.6231, 0.5704], ["O", 0.5778, 0.2755, 0.715], ["O", 0.5013, 0.5742, 0.7953], ["O", 0.5228, 0.8928, 0.8003], ["Zr", 0.1033, 0.9267, 0.2964], ["Zr", 0.5598, 0.0793, 0.7796], ["O", 0.4817, 0.8307, 0.3363], ["O", 0.1165, 0.0962, 0.2485], ["N", 0.2342, 0.0604, 0.4877], ["Zr", 0.0839, 0.1145, 0.5003], ["O", 0.5144, 0.8116, 0.6705], ["O", 0.4349, 0.3661, 0.4952], ["Zr", 0.295, 0.4108, 0.5765], ["O", 0.0916, 0.2704, 0.5585], ["O", 0.1243, 0.7747, 0.7702], ["O", 0.6787, 0.0874, 0.7082], ["Zr", 0.0927, 0.4319, 0.7011], ["Zr", 0.1089, 0.8641, 0.4459], ["H", 0.9604, 0.2924, 0.2029], ["H", 0.3099, 0.4042, 0.2278], ["H", 0.0391, 0.1118, 0.2393], ["H", 0.4601, 0.4227, 0.2441], ["H", 0.1089, 0.8078, 0.9119], ["H", 0.3619, 0.7804, 0.8483], ["H", 0.8397, 0.2295, 0.8322], ["H", 0.7542, 0.9018, 0.8108]]}, "structure_after_r2scan": {"lattice_angstrom": [[10.97, 0.0, 0.0], [-5.485, 9.5, 0.0], [0.0, 0.0, 24.039]], "sites_fractional": [["W", 0.2069, 0.6763, 0.0587], ["S", 0.8725, 0.3428, 0.9929], ["S", 0.8725, 0.3428, 0.1232], ["W", 0.3735, 0.0097, 0.0585], ["S", 0.0401, 0.6759, 0.9937], ["S", 0.0398, 0.6769, 0.1237], ["W", 0.2068, 0.1762, 0.0582], ["S", 0.8726, 0.8423, 0.9931], ["S", 0.8733, 0.8432, 0.1239], ["W", 0.3729, 0.5094, 0.0584], ["S", 0.0397, 0.1756, 0.9927], ["S", 0.0399, 0.1756, 0.1228], ["W", 0.5395, 0.8427, 0.0586], ["S", 0.2067, 0.5099, 0.9929], ["S", 0.2055, 0.5082, 0.1236], ["W", 0.5402, 0.3429, 0.0583], ["S", 0.2079, 0.0107, 0.9935], ["S", 0.2069, 0.0098, 0.1239], ["W", 0.7063, 0.6761, 0.0587], ["S", 0.3735, 0.3431, 0.993], ["S", 0.3732, 0.3424, 0.1234], ["W", 0.8727, 0.009, 0.0581], ["S", 0.5397, 0.6762, 0.9933], ["S", 0.5393, 0.6758, 0.124], ["W", 0.7061, 0.1758, 0.0582], ["S", 0.3731, 0.8429, 0.9931], ["S", 0.3733, 0.8434, 0.1239], ["W", 0.8726, 0.5096, 0.0585], ["S", 0.5397, 0.1761, 0.993], ["S", 0.5401, 0.1763, 0.1238], ["W", 0.0402, 0.8436, 0.0584], ["S", 0.7063, 0.5099, 0.9931], ["S", 0.7063, 0.5094, 0.124], ["W", 0.0395, 0.3426, 0.0578], ["S", 0.7058, 0.009, 0.993], ["S", 0.7066, 0.0096, 0.1238], ["N", 0.4369, 0.5817, 0.3802], ["Si", 0.1849, 0.6726, 0.7874], ["O", 0.2079, 0.8178, 0.2702], ["N", 0.0584, 0.2555, 0.7512], ["Zr", 0.6548, 0.0819, 0.5049], ["O", 0.0802, 0.8677, 0.8844], ["O", 0.371, 0.9909, 0.7275], ["O", 0.5769, 0.6163, 0.6928], ["O", 0.177, 0.877, 0.372], ["Zr", 0.3284, 0.9906, 0.5564], ["O", 0.7497, 0.8462, 0.3698], ["N", 0.0617, 0.5325, 0.5498], ["Zr", 0.7001, 0.2412, 0.6555], ["O", 0.9399, 0.9272, 0.4648], ["O", 0.9084, 0.2372, 0.6603], ["Zr", 0.5625, 0.3571, 0.5569], ["O", 0.3834, 0.3087, 0.6093], ["O", 0.608, 0.3263, 0.4066], ["Si", 0.1684, 0.1905, 0.75], ["O", 0.7541, 0.3996, 0.5933], ["N", 0.364, 0.4174, 0.2623], ["O", 0.5115, 0.877, 0.4981], ["O", 0.9117, 0.7123, 0.6791], ["O", 0.9229, 0.681, 0.4555], ["Zr", 0.8727, 0.0857, 0.5994], ["O", 0.693, 0.026, 0.421], ["Zr", 0.9129, 0.597, 0.7417], ["O", 0.2329, 0.4708, 0.4917], ["Zr", 0.9903, 0.3807, 0.3046], ["O", 0.3525, 0.8294, 0.5883], ["O", 0.1488, 0.0865, 0.8018], ["O", 0.7366, 0.5312, 0.7793], ["O", 0.864, 0.9715, 0.6708], ["O", 0.8611, 0.1185, 0.5144], ["O", 0.1928, 0.5909, 0.3275], ["O", 0.2095, 0.8186, 0.5032], ["O", 0.694, 0.1014, 0.5909], ["O", 0.3399, 0.2929, 0.7391], ["O", 0.8311, 0.3947, 0.3464], ["O", 0.2215, 0.4343, 0.6521], ["O", 0.6979, 0.4983, 0.4898], ["Zr", 0.8262, 0.4804, 0.4244], ["O", 0.6328, 0.6787, 0.2847], ["Zr", 0.4124, 0.1771, 0.4425], ["O", 0.0509, 0.2277, 0.4411], ["O", 0.632, 0.5781, 0.578], ["Zr", 0.9508, 0.5767, 0.6056], ["O", 0.7493, 0.8906, 0.7728], ["Zr", 0.2112, 0.9535, 0.8235], ["O", 0.3078, 0.0923, 0.307], ["O", 0.1143, 0.637, 0.663], ["Zr", 0.3874, 0.9564, 0.3266], ["O", 0.3566, 0.3012, 0.3905], ["N", 0.2267, 0.9541, 0.6326], ["O", 0.4639, 0.0448, 0.402], ["O", 0.6162, 0.6904, 0.4656], ["Zr", 0.5107, 0.7371, 0.7524], ["Zr", 0.362, 0.1508, 0.6775], ["O", 0.7929, 0.2948, 0.4667], ["O", 0.8764, 0.4365, 0.6893], ["O", 0.0598, 0.0479, 0.3554], ["Si", 0.187, 0.6583, 0.2656], ["O", 0.7167, 0.5865, 0.3747], ["O", 0.3281, 0.6752, 0.2366], ["Zr", 0.4404, 0.643, 0.2972], ["Zr", 0.535, 0.7999, 0.4204], ["O", 0.319, 0.7015, 0.436], ["Zr", 0.7807, 0.7118, 0.5165], ["O", 0.2552, 0.753, 0.847], ["Zr", 0.2457, 0.2392, 0.3199], ["O", 0.9727, 0.2567, 0.2402], ["Zr", 0.895, 0.0534, 0.3921], ["O", 0.7701, 0.1722, 0.8041], ["O", 0.1427, 0.0871, 0.6953], ["O", 0.8575, 0.175, 0.3422], ["O", 0.5727, 0.1086, 0.3017], ["O", 0.4133, 0.0791, 0.8377], ["O", 0.0356, 0.5361, 0.2451], ["O", 0.9422, 0.7429, 0.5721], ["O", 0.0393, 0.5206, 0.7822], ["O", 0.1408, 0.3435, 0.3404], ["Si", 0.7493, 0.7185, 0.3334], ["O", 0.018, 0.019, 0.5783], ["Zr", 0.2812, 0.6816, 0.521], ["O", 0.9007, 0.7711, 0.3047], ["Zr", 0.5847, 0.7177, 0.6176], ["Zr", 0.9955, 0.3558, 0.4992], ["Zr", 0.5364, 0.4924, 0.4256], ["O", 0.0295, 0.4811, 0.4272], ["N", 0.5124, 0.1611, 0.5132], ["Zr", 0.6804, 0.1862, 0.3689], ["N", 0.2943, 0.6652, 0.7415], ["Zr", 0.8504, 0.0924, 0.7345], ["O", 0.5004, 0.1614, 0.6181], ["Zr", 0.5459, 0.468, 0.748], ["Zr", 0.2221, 0.4966, 0.4056], ["O", 0.7414, 0.8549, 0.5706], ["Zr", 0.3094, 0.8121, 0.6714], ["Zr", 0.0179, 0.9063, 0.6433], ["O", 0.4043, 0.6223, 0.5728], ["O", 0.5679, 0.2732, 0.7168], ["O", 0.4912, 0.5732, 0.7967], ["O", 0.5123, 0.8908, 0.8023], ["Zr", 0.0952, 0.9221, 0.2977], ["Zr", 0.5484, 0.0779, 0.7825], ["O", 0.4756, 0.8288, 0.3378], ["O", 0.1104, 0.0904, 0.2496], ["N", 0.2269, 0.0578, 0.4887], ["Zr", 0.0754, 0.1105, 0.5023], ["O", 0.5045, 0.8099, 0.672], ["O", 0.4277, 0.3627, 0.4957], ["Zr", 0.2856, 0.4099, 0.5791], ["O", 0.0826, 0.2674, 0.5603], ["O", 0.1135, 0.7736, 0.7697], ["O", 0.6677, 0.0855, 0.7107], ["Zr", 0.0813, 0.4288, 0.7032], ["Zr", 0.1002, 0.8605, 0.4471], ["H", 0.9867, 0.3015, 0.2044], ["H", 0.3011, 0.405, 0.229], ["H", 0.0369, 0.1123, 0.2401], ["H", 0.4509, 0.4203, 0.2456], ["H", 0.0651, 0.7946, 0.9105], ["H", 0.3587, 0.7956, 0.845], ["H", 0.825, 0.2197, 0.8364], ["H", 0.7472, 0.8956, 0.8129]]}, "definitions": "The barrier for holes is the channel's valence edge less the insulator's, and that for electrons is the insulator's conduction edge less the channel's. By our own rule, the glass's valence edge passes over one filled level for every 20 anions, which in oxides usually puts it 0.2 to 0.7 eV under the highest, and with nitrogen can put it further. Its conduction edge passes over up to as many empty levels that are spread over fewer than ten atoms.", "run_times": ["r²SCAN and HSE06 on the channel in our DFT code, 2 runs (3 to 12 atoms): 22 to 28 s each on 16 vCPUs (AMD EPYC, Intel Xeon).", "melt, quench and vibrations of the glass with PET-MAD, 6 runs (102 atoms): 2,022 to 2,582 s each on 4 vCPUs (AMD EPYC).", "r²SCAN relaxation of the glass in our DFT code, 6 runs (102 atoms): 144 to 319 s each on 16 vCPUs (AMD EPYC, Intel Xeon).", "levels of the glass in our DFT code, once with HSE06 and twice with dielectric-dependent PBE0, 6 runs (102 atoms): 202 to 369 s each on 16 vCPUs (AMD EPYC).", "melt and quench of the film with PET-MAD, 16 runs (125 atoms): 2,022 to 3,255 s each on 4 vCPUs (AMD EPYC).", "relaxation of the sheet on the film with PET-MAD and D3, 16 runs (161 atoms): 455 to 691 s each on 4 vCPUs (AMD EPYC).", "r²SCAN+rVV10 relaxation of the stack in our DFT code, 16 runs (161 atoms): 67 to 342 s each on 16 vCPUs (AMD EPYC, Intel Xeon)."]}